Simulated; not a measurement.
{"formula": "K3HoOs2O9", "space_group": "P-3m1", "property": "relaxed structure and formation energy", "method": {"name": "r²SCAN", "program": "our DFT code", "known_error": "On compounds of trivalent lanthanides with 4f in the core in our tests, it missed measured volumes by 1.5% and five formation enthalpies by 0.1 eV per atom on average. Its competing phases and elements may have used any of our builds. Put on one zero, their energies agreed within 0.13 meV per atom in nine of ten, but about one magnetic run in fifty ended in another state."}, "notes": ["A learned potential took the relaxation's first steps, and DFT finished it. No distortion of lower symmetry was looked for, except any that an order of spins or orbitals brings, so the crystal may be unstable against one.", "The values with spin–orbit coupling rest on a further run, with no atom moved and the spins started along c. All the others leave it out. The coupling's change in the states at the Fermi level is from a coarse mesh of k-points, which in our tests left it up to 0.06 per eV per atom off.", "The hull is built from a list of measured and predicted phases of these elements, in the same method. Most of those were relaxed by a learned potential and then loosely by DFT, which in a few left the potential's cell as it was.", "The states at the Fermi level are averaged over about 0.1 eV.", "A label such as K1 counts that element's sites, in the structure's order.", "The formation energy is relative to bcc K, hcp Ho (taken without spin, though weak 5d moments would lower that metal by about 20 meV per atom in r²SCAN with 4f frozen), hcp Os and O₂ molecules.", "Our list of phases has no other structure of this formula, so none was compared.", "Ho is calculated as trivalent, with its 4f electrons held in the core, so their moment and levels are left out. Its PAW file is pslibrary's, regenerated with an added f projector that was set by agreement with VASP.", "Holding 4f in the core leaves false steps in formation energy from one lanthanide to the next. In our tests against measurement, and relative to La₂O₃, the sesquioxides in plain r²SCAN are bound too weakly by 0.4 eV for each Pr, 0.25 for Nd and 0.1 for Sm, and too strongly by up to 0.1 for Tb to Er and 0.2 for Tm. Gd's and Lu's, with 4f in the valence, are 0.15 and 0.2 too weak on that scale. The steps are smaller in alloys. The energy above the hull mostly cancels these steps. A frozen 4f shell overstates the lanthanides' contraction.", "Without a U, r²SCAN can turn an insulating oxide or halide with moments into a metal.", "Its values with spin–orbit coupling are our DFT code's without it, plus the changes that VASP finds in r²SCAN, since our DFT code can't add it with our PAW files that hold 4f electrons in the core.", "r²SCAN can give a metal moments that are too large, or that the real one lacks, and can choose the wrong order."], "caution": "Some of these results are doubtful; see the notes after them.", "values": {"formation_energy_eV_per_atom": -1.931, "energy_above_hull_meV_per_atom": 0, "band_gap_eV": 0.0, "states_at_fermi_level_per_eV_per_atom": 0.27, "unenhanced_sommerfeld_coefficient_mJ_per_K2_per_mol_of_atoms": 0.63, "density_g_per_cm3": 6.89, "volume_Å3_per_atom": 12.97, "magnetic_order_without_4f_moments": "antiferromagnetic", "kind_of_order_is_decided_in_this_method": false, "net_moment_without_4f_moments_μB_per_formula_unit": 0.0, "formation_energy_with_spin_orbit_eV_per_atom": -1.925, "band_gap_with_spin_orbit_eV": 0.0, "states_at_fermi_level_with_spin_orbit_per_eV_per_atom": 0.24, "dimensions_of_bonding": 3, "is_polar": false, "nearest_neighbours_Å": {"Os–O": 1.87, "Ho–O": 2.2, "K–O": 2.79}, "neighbours": {"K1": "12 O (6 at 2.79 and 6 at 2.83 Å) [KO₁₂ cuboctahedron]", "K2": "12 O (6 at 2.84, 3 at 2.87 and 3 at 2.91 Å) [KO₁₂ cuboctahedron]", "Ho": "6 O at 2.20 Å [HoO₆ octahedron, angles 87 to 93°]", "Os": "6 O (3 at 1.87 and 3 at 1.96 Å) [OsO₆ octahedron]", "O1": "2 Os at 1.96 Å (180° apart) and 4 K (2 at 2.83 and 2 at 2.87 Å)", "O2": "1 Os at 1.87 Å, 1 Ho at 2.20 Å and 4 K (1 at 2.79, 2 at 2.84 and 1 at 2.91 Å)"}, "shortest_distances_of_other_pairs_Å": {"K–Os": 3.44, "K–Ho": 3.46, "Os–Os": 3.92, "K–K": 4.0}, "lowest_mixture_of_other_formulas": [{"formula": "K2OsO4", "space_group": "Amm2", "share_of_atoms": 0.622, "formation_energy_eV_per_atom": -1.574, "structure_is_from": "our own calculations"}, {"formula": "Ho3OsO7", "space_group": "C222_1", "share_of_atoms": 0.244, "formation_energy_eV_per_atom": -3.109, "structure_is_from": "Alexandria"}, {"formula": "KOsO4", "space_group": "I4_1/a", "share_of_atoms": 0.133, "formation_energy_eV_per_atom": -1.404, "structure_is_by_analogy": true}], "energy_above_that_mixture_meV_per_atom": -5}, "structure": {"cell": {"a": 5.66, "c": 7.013}, "sites": [["K", "1a", 0, 0, 0], ["K", "2d", "1/3", "2/3", 0.3361], ["Ho", "1b", 0, 0, 0.5], ["Os", "2d", "1/3", "2/3", 0.846], ["O", "3e", 0.5, 0, 0], ["O", "6i", 0.1785, 0.8215, 0.6907]], "relaxed_in": "r²SCAN", "before_relaxation": {"source": "a calculated one from the Alexandria database", "space_group": "P-3m1", "cell": {"a": 5.728, "c": 7.092}, "sites": [["K", "1a", 0, 0, 0], ["K", "2d", "1/3", "2/3", 0.3368], ["Ho", "1b", 0, 0, 0.5], ["Os", "2d", "1/3", "2/3", 0.8458], ["O", "3e", 0.5, 0, 0], ["O", "6i", 0.1782, 0.8218, 0.6899]]}}, "notes_on_the_results": {"notes": ["Through its 6 O, Ho shares corners with 6 Os. Through its 6 O, Os shares corners with 3 Ho and 3 Os (Os–O–Os 180°). That count leaves out K.", "The relaxed crystal is itself among the listed phases, one from Alexandria.", "The magnetic order is undecided, since the lowest states are too close to rank with confidence."]}, "run_times": {"relaxation_and_ground_state": ["The learned potential PET-OMat, first guess at the structure, which DFT may not use (15 atoms): 8 s on 4 vCPUs (Intel Xeon).", "Our DFT code, r²SCAN single point, 5 runs (15 atoms): from 11 s (144 k-points, light settings) to 31 s (144 k-points, spin-polarised, light settings) on 4 vCPUs (Intel Xeon), summing to 1.9 min.", "Our DFT code, r²SCAN single point, 8 runs: from 11 s (15 atoms, 525 k-points) to 86 s (30 atoms, 72 k-points, spin-polarised, light settings) on 16 vCPUs (Intel Xeon), summing to 4.3 min.", "Our DFT code, r²SCAN relaxation, 3 runs (spin-polarised): from 17 s (15 atoms, 243 k-points, 5 steps) to 24 s (30 atoms, 144 k-points, 4 steps) on 16 vCPUs (Intel Xeon), summing to 60 s.", "Our DFT code, r²SCAN single point with band energies (30 atoms, 243 k-points, bands at 69 k-points, spin-polarised): 94 s on 16 vCPUs (Intel Xeon)."]}}